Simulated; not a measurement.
{"formula": "ZrF4", "space_group": "P4_2/m", "property": "effective masses", "method": {"name": "r²SCAN without spin–orbit coupling or phonons, as the bare bands' conductivity masses, averaged over each edge's carriers at 300 K", "program": "The DFT code and BoltzTraP2 26.3.1", "known_error": "We have no test on bands as narrow as its holes', whose masses depend strongly on the functional, and whose real carriers often hop as small polarons, while in our tests the electrons' masses of 12 semiconductors were 8% off HSE06's."}, "notes": ["A carrier's mass is the harmonic mean over directions.", "The distance to the next band is the least at one k-point, among the states within 0.1 eV of the edge.", "Values are capped at 50 mₑ. A heavier mass is only rough, and the interpolation's noise can make it far too light.", "The remaining notes are on the crystal's structure and ground state.", "The gap of a halide in r²SCAN is typically 25 to 35% too narrow, by our tests."], "values": {"electron_mass_mₑ": 2.7, "electron_masses_by_direction_mₑ": {"in the ab plane": 3.5, "along c": 1.9}, "electron_density_of_states_mass_mₑ": 2.6, "effective_density_of_conduction_states_at_300_K_per_cm3": 1.1e+20, "conduction_bottom_at": "M", "distance_to_the_next_conduction_band_eV": 0.19, "hole_mass_mₑ": 4.6, "hole_masses_by_direction_mₑ": {"in the ab plane": 3.1, "along c": "over 50"}, "hole_density_of_states_mass_mₑ": 8.9, "effective_density_of_valence_states_at_300_K_per_cm3": 6.6e+20, "valence_top_at": "M", "distance_to_the_next_valence_band_eV": 0.0}, "structure": {"cell": {"a": 7.917, "c": 7.73}, "sites": [["Zr", "8k", 0.1804, 0.3173, 0.2301], ["F", "4i", 0, 0.5, 0.2982], ["F", "4j", 0.1646, 0.4617, 0], ["F", "4j", 0.2082, 0.1715, 0], ["F", "4j", 0.3188, 0.8046, 0], ["F", "8k", 0.0597, 0.7886, 0.1928], ["F", "8k", 0.2968, 0.5638, 0.2871]], "relaxed_in": "r²SCAN", "starting_structure": "a measured one from the Crystallography Open Database"}, "ground_state": {"method": "r²SCAN", "program": "dft", "energy_above_hull_meV_per_atom": 0, "magnetic_order": "none"}, "notes_on_the_results": {"notes": ["Holes, whose edge lies at M: 3.11 mₑ in the ab plane and 200 along c, with a harmonic mean of 4.63. Their density-of-states mass, with all bands and valleys, is 8.88 mₑ. At the edge's own wavevector, the next band lies 0.01 eV lower. Among the states within 0.1 eV of the edge, that vertical distance falls to zero."]}, "run_times": {"this_property": ["r²SCAN single point with band energies, 5 runs (40 atoms, 3×3×3 k-mesh): from 8 s (bands at 12 k-points) to 62 s (bands at 320 k-points) on 16 vCPUs (AMD EPYC), summing to 2.7 min.", "r²SCAN single point with band energies (40 atoms, 3×3×3 k-mesh, bands at 1 k-point): 13 s on 4 vCPUs (AMD EPYC).", "BoltzTraP2, band interpolation and Boltzmann transport (40 atoms, 10 bands, 146 irreducible k-points): 5 s on 4 vCPUs (Intel Xeon).", "Together these used 44 vCPU-minutes."]}}